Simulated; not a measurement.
{"formula": "C16H12F3NO4S", "space_group": "P-1", "property": "relaxed structure and formation energy", "method": {"name": "r²SCAN+rVV10", "program": "dft", "known_error": "On molecular and organic crystals with hydrogen in our tests, none with a Hubbard U, it put 14 formation energies 0.1 eV per atom below their measured enthalpies, and made volumes 5% too small, on average. Its competing phases and elements may have used any of our builds. Put on one zero, their energies agreed within 0.13 meV per atom in nine of ten, but about one magnetic run in fifty ended in another state."}, "notes": ["The hull is built from a list of measured and predicted phases of these elements, in the same method. Most of those were relaxed by a learned potential and then loosely by DFT, which in a few left the potential's cell as it was.", "The formation energy leaves out zero-point energy, which matters with so much hydrogen.", "The cohesive energy is relative to free atoms, and not to free molecules.", "An organic compound can lie far above the hull and still keep, since its bonds change only over high barriers.", "The groups are judged by their atoms' distances, and leave out bonds to metals.", "A label such as C1 counts that element's sites, in the structure's order.", "The formation energy is relative to graphite, H₂ molecules, O₂ molecules, N₂ molecules, orthorhombic S₈ and F₂ molecules.", "Our list of phases has no other structure of this formula, so none was compared.", "In a crystal of molecules, the gap in r²SCAN+rVV10 was typically 35 to 45% narrower than by G₀W₀ in our tests."], "values": {"formation_energy_eV_per_atom": -0.386, "energy_above_hull_meV_per_atom": 284, "cohesive_energy_eV_per_atom": 5.07, "band_gap_eV": 3.85, "gap_is_direct": true, "least_direct_gap_eV": 3.85, "density_g_per_cm3": 1.67, "volume_Å3_per_atom": 9.97, "magnetic_order": "none", "covalent_groups_of_non_metals_per_formula_unit": {"C16H12F3NO4S": 1}, "dimensions_of_bonding": 0, "is_polar": false, "nearest_neighbours_Å": {"C–H": 1.08, "C–O": 1.21, "C–F": 1.34, "C–C": 1.38, "C–N": 1.39, "O–S": 1.43}, "neighbours": {"C1": "1 H at 1.09 Å, 1 O at 1.43 Å and 2 C at 1.49 and 1.53 Å", "C2, C3, C6, C10, C12, C13, C14 and C15": "1 H at 1.08 to 1.09 Å and 2 C at 1.38 to 1.40 Å (C–C–C 118 to 121°)", "C4": "3 F (2 at 1.34 and 1 at 1.35 Å) and 1 C at 1.53 Å", "C5 and C11": "3 C at 1.39 to 1.50 Å", "C7": "2 O at 1.21 and 1.34 Å and 1 N at 1.39 Å", "C8": "2 C at 1.39 Å and 1 N at 1.42 Å", "C9": "3 H at 1.09 Å and 1 C at 1.50 Å", "C16": "2 C at 1.39 and 1.40 Å (121° apart) and 1 S at 1.75 Å", "H1, H2, H3, H4, H5, H6, H7, H8, H9, H10, H11 and H12": "1 C at 1.08 to 1.09 Å", "O1": "2 C at 1.34 and 1.43 Å (122° apart)", "O2": "1 C at 1.21 Å", "O3 and O4": "1 S at 1.43 to 1.44 Å", "N": "2 C at 1.39 and 1.42 Å (121° apart) and 1 S at 1.73 Å", "S": "2 O at 1.43 and 1.44 Å (120° apart), 1 N at 1.73 Å and 1 C at 1.75 Å", "F1, F2 and F3": "1 C at 1.34 to 1.35 Å"}, "lowest_mixture_of_other_formulas": [{"formula": "C", "share_of_atoms": 0.419}, {"formula": "(H3O)F", "space_group": "Pnma", "share_of_atoms": 0.27, "formation_energy_eV_per_atom": -1.363, "structure_is_from": "the Materials Project"}, {"formula": "NH4HCO3", "space_group": "Pccn", "share_of_atoms": 0.135, "formation_energy_eV_per_atom": -0.965, "structure_is_from": "the Materials Project"}, {"formula": "NH4HF2", "space_group": "Pmna", "share_of_atoms": 0.108, "formation_energy_eV_per_atom": -1.183, "structure_is_from": "the Materials Project"}, {"formula": "H2O", "space_group": "R-3", "share_of_atoms": 0.041, "formation_energy_eV_per_atom": -1.067, "structure_is_from": "the Materials Project"}, {"formula": "S", "share_of_atoms": 0.027}], "energy_above_that_mixture_meV_per_atom": 284}, "structure": {"cell": {"a": 8.327, "b": 8.405, "c": 11.973, "alpha": 68.83, "beta": 71.81, "gamma": 89.42}, "sites": [["C", "2i", -0.008, 0.3225, 0.3307], ["C", "2i", 0.0075, 0.776, 0.3225], ["C", "2i", 0.05, 0.3765, 0.6799], ["C", "2i", 0.0447, 0.3255, 0.1957], ["C", "2i", 0.0496, 0.4885, 0.3326], ["C", "2i", 0.1621, 0.7907, 0.3419], ["C", "2i", 0.2107, 0.1932, 0.4159], ["C", "2i", 0.2056, 0.5049, 0.3497], ["C", "2i", 0.2654, 0.0476, 0.9978], ["C", "2i", 0.2605, 0.6552, 0.3578], ["C", "2i", 0.3241, 0.946, 0.9155], ["C", "2i", 0.3444, 0.772, 0.9684], ["C", "2i", 0.3554, 0.0218, 0.7848], ["C", "2i", 0.3954, 0.6766, 0.8929], ["C", "2i", 0.405, 0.9286, 0.7074], ["C", "2i", 0.4257, 0.7562, 0.7626], ["H", "2i", 0.0694, 0.1184, 0.6876], ["H", "2i", 0.1464, 0.7071, 0.6291], ["H", "2i", 0.1721, 0.3928, 0.6916], ["H", "2i", 0.1273, 0.0208, 1.0442], ["H", "2i", 0.205, 0.9063, 0.3496], ["H", "2i", 0.3211, 1.0125, 0.0735], ["H", "2i", 0.3198, 0.7113, 0.0699], ["H", "2i", 0.3413, 0.1568, 0.7428], ["H", "2i", 0.2959, 0.1852, 0.9427], ["H", "2i", 0.3762, 0.6661, 0.3785], ["H", "2i", 0.4094, 0.5417, 0.9336], ["H", "2i", 0.4263, 0.9882, 0.6068], ["O", "2i", 0.0565, 0.1789, 0.4051], ["O", "2i", 0.2705, 0.0655, 0.4641], ["O", "2i", 0.4266, 0.4541, 0.7503], ["O", "2i", 0.4469, 0.7054, 0.555], ["N", "2i", 0.2955, 0.3577, 0.3686], ["S", "2i", 0.4856, 0.631, 0.6704], ["F", "2i", 0.013, 0.8205, 0.8072], ["F", "2i", 0.0171, 0.5448, 0.8764], ["F", "2i", 0.2157, 0.3459, 0.1421]], "relaxed_in": "r²SCAN+rVV10", "before_relaxation": {"source": "a measured one from the Crystallography Open Database", "space_group": "P-1", "cell": {"a": 8.456, "b": 8.576, "c": 12.138, "alpha": 69.38, "beta": 71.69, "gamma": 89.88}, "sites": [["C", "2i", 0.0015, 0.3236, 0.3283], ["C", "2i", 0.0222, 0.7682, 0.3219], ["C", "2i", 0.0353, 0.3794, 0.683], ["C", "2i", 0.0537, 0.3206, 0.1969], ["C", "2i", 0.0616, 0.4878, 0.329], ["C", "2i", 0.1726, 0.7809, 0.3429], ["C", "2i", 0.2142, 0.1958, 0.4142], ["C", "2i", 0.2138, 0.5023, 0.3477], ["C", "2i", 0.2648, 0.0559, 0.986], ["C", "2i", 0.2688, 0.6475, 0.3582], ["C", "2i", 0.3216, 0.9517, 0.9069], ["C", "2i", 0.3434, 0.7834, 0.9608], ["C", "2i", 0.3525, 0.0201, 0.7792], ["C", "2i", 0.3949, 0.6862, 0.8889], ["C", "2i", 0.4033, 0.9263, 0.7042], ["C", "2i", 0.4258, 0.7595, 0.7607], ["H", "2i", 0.0413, 0.1394, 0.6891], ["H", "2i", 0.124, 0.6926, 0.6371], ["H", "2i", 0.1403, 0.3901, 0.6944], ["H", "2i", 0.1584, 0.0961, 0.9793], ["H", "2i", 0.2109, 0.8821, 0.3469], ["H", "2i", 0.2493, 0.9873, 0.0733], ["H", "2i", 0.3226, 0.7349, 0.0482], ["H", "2i", 0.3385, 0.1345, 0.7419], ["H", "2i", 0.3499, 0.1521, 0.9569], ["H", "2i", 0.3697, 0.6557, 0.3756], ["H", "2i", 0.4088, 0.5718, 0.9263], ["H", "2i", 0.4221, 0.9744, 0.617], ["O", "2i", 0.061, 0.1837, 0.4045], ["O", "2i", 0.2699, 0.0707, 0.4621], ["O", "2i", 0.4246, 0.4615, 0.7507], ["O", "2i", 0.4476, 0.703, 0.5586], ["N", "2i", 0.3017, 0.3567, 0.3651], ["S", "2i", 0.4851, 0.633, 0.6717], ["F", "2i", 0.0031, 0.8247, 0.8026], ["F", "2i", 0.0076, 0.5576, 0.875], ["F", "2i", 0.2208, 0.3414, 0.1432]]}}, "measured": ["Measured at 173 K: a = 8.456 Å, b = 8.576 Å, c = 12.138 Å, α = 69.38°, β = 71.69° and γ = 89.88° (Das et al., Chemical science, 2018; COD 1548996). The relaxed volume is 5.0% smaller. In the measured cell, the relaxed fractional coordinates put every atom but H within 0.14 Å of its measured place, and every H within 0.79 Å. A measured place of H is often rough, above all where it was found with X-rays, which hardly see H and put it too near the atom that it is bonded to."], "notes_on_the_results": {"notes": ["DFT reaches this structure both by itself and after a learned potential has taken the relaxation's first steps. No distortion of lower symmetry was looked for, except any that an order of spins or orbitals brings, so the crystal may be unstable against one.", "Its volume ends 5% smaller than in the measured structure from which it began. The calculation leaves out thermal and zero-point expansion.", "The strongest bonds, judged by their lengths, form separate C₁₆H₁₂O₄NSF₃ groups, and the shortest contact between those is H–F at 2.36 Å. Between atoms other than H it is F–F at 2.70 Å.", "No moments survive from a start with parallel spins.", "The band gap is direct, at the zone-boundary point k = (0.5, −0.5, 0). The valence bands are as high at the zone-boundary point k = (0, 0, 0.5), to within 0.01 eV. Here k is in the reciprocal axes of the conventional cell."]}, "run_times": {"relaxation_and_ground_state": ["The learned potential PET-MAD, first guess at the structure, which DFT may not use (74 atoms): 63 s on 4 vCPUs (AMD EPYC).", "r²SCAN+rVV10 single point, 2 runs (74 atoms, 18 k-points, spin-polarised): 42 to 50 s each on 16 vCPUs (Intel Xeon).", "r²SCAN+rVV10 relaxation, 3 runs (74 atoms): from 52 s (12 k-points, 15 steps) to 1.9 min (18 k-points, 15 steps) on 16 vCPUs (Intel Xeon), summing to 4.1 min.", "r²SCAN+rVV10 single point with band energies, 2 runs (74 atoms, 18 k-points): 48 s (bands at 77 k-points) and 52 s (bands at 30 k-points) on 16 vCPUs (Intel Xeon).", "Together these used 2.0 vCPU-hours."]}}